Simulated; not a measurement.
{"formula": "CsKTeO3", "space_group": "P-3m1", "property": "refractive index and optical absorption", "method": {"name": "r²SCAN by independent particles, moved to HSE06's gap, without excitons, local fields, phonons or spin–orbit coupling", "program": "dft", "known_error": "In our tests on 54 crystals with direct gaps over 1.2 eV, it missed the refractive index measured below the gap by 3% on average, while Abbe numbers were about a quarter too high, and absorption near the edge was often only half the measured."}, "notes": ["If p, d or f levels of Te form a band edge, spin–orbit coupling mixes them, which can brighten a weak or forbidden transition, though not one that parity forbids, and can shrink the spread between polarisations.", "The remaining notes are on the crystal's structure and ground state.", "The gap in r²SCAN is typically 20 to 30% too narrow, by our tests."], "structure": {"cell": {"a": 6.436, "c": 7.566}, "sites": [["Cs", "2d", "1/3", "2/3", 0.1382], ["K", "1a", 0, 0, 0], ["K", "1b", 0, 0, 0.5], ["Te", "2d", "1/3", "2/3", 0.6518], ["O", "6i", 0.1843, 0.8157, 0.7624]], "relaxed_in": "r²SCAN", "starting_structure": "a calculated one, made by putting other elements into a structure from the Materials Project or the Crystallography Open Database and relaxing it with the learned potential PET-OMat"}, "values": {"refractive_index_at_long_wavelengths": 1.74, "electronic_permittivity": 3.03, "refractive_index_at_589_nm": 1.78, "refractive_index_at_589_nm_by_polarisation": {"across c": 1.81, "along c": 1.71}, "birefringence_at_long_wavelengths": 0.083, "birefringence_at_589_nm": 0.095, "abbe_number": 30, "onset_of_direct_absorption_at_1_per_μm_eV": 4.84, "onset_above_band_gap_eV": 0.16, "onset_of_direct_absorption_at_10_per_μm_eV": 4.88, "direct_absorption_at_589_nm_per_μm": 0, "efficiency_of_an_ideal_solar_cell_0.5_μm_thick_by_direct_absorption_percent": 0.0}, "ground_state": {"method": "r²SCAN", "program": "dft", "energy_above_hull_meV_per_atom": 0, "magnetic_order": "none"}, "notes_on_the_results": {"notes": ["Every transition is moved up by 0.84 eV, which makes the least direct gap 4.84 eV, as in HSE06. The band gap in HSE06 is 4.68 eV, and without phonons nothing is absorbed between the two.", "The transition across r²SCAN's least direct gap, at H, is weak: its Kane energy 2|p|²/m is 0.40 eV, as a mean over polarisations (0.60 across c and 0.00 along c). That is summed over the 2 transitions within about 0.03 eV of the lowest. The first transition at that point whose mean Kane energy is 1 eV or more lies 0.98 eV higher. But absorption is strong just above that gap, so the transition across the least direct gap doesn't describe the edge.", "Some polarisation reaches 1 per μm at 4.84 eV, and at 4.94 eV all of them do, a spread of 0.10 eV. By axis, it is first reached at 4.84 eV across c and 4.94 eV along c.", "Up to 12 eV, the mean ε₂, smoothed by 0.1 eV, has peaks of 2.3 at 5.4 eV, 4.4 at 8.5 eV, 3.0 at 9.8 eV and 2.8 at 10.7 eV.", "The onsets share the error of HSE06's gap. In our tests on crystals other than halides to which it gave 4 to 6 eV, HSE06 missed 14 measured band gaps by 0.4 eV on average, nearly always too narrow, and 28 edges of absorption by as much, either way."]}, "run_times": {"this_property": ["HSE06 single point with band energies (12 atoms, 18 k-points, bands at 3 k-points): 9 s on 16 vCPUs (AMD EPYC).", "r²SCAN single point with independent-particle optics (12 atoms, 100 k-points, 103 bands, k·p interpolation between the k-points): 65 s on 4 vCPUs (Intel Xeon).", "r²SCAN single point with independent-particle optics (12 atoms, 100 k-points, 1 k-point for the optics, 27 empty bands): 24 s on 4 vCPUs (Intel Xeon).", "Together these used 8.3 vCPU-minutes."]}}